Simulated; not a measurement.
{"formula": "FeCoAl2", "space_group": "P4/mmm", "property": "vacancy", "of": {"defect": "Co vacancy", "charge": 0}, "method": {"name": "r²SCAN supercell, relaxed in a fixed cell", "program": "dft", "known_error": "In 25 pure metals the vacancy's energy was 0.3 eV from the measured one on average and up to 1.1 eV off; no alloy or metallic compound was checked, and of magnetic compounds only two oxides, whose O vacancies were 0.3 and 0.9 eV too high."}, "notes": ["The remaining notes are on the crystal's structure and ground state.", "r²SCAN puts the magnetic metals Cr, Fe and Co too low in energy beside many of their compounds, so one that has been made can seem unstable, most of all where that element is among its competing phases.", "r²SCAN can give a metal moments that are too large, or that the real one lacks, and can choose the wrong order."], "caution": "The crystal's structure or ground state is in some doubt; see the notes after the results.", "values": {"formation_energy_with_its_atom_put_in_its_element_eV": null, "element_as": null, "change_of_net_moment_muB": null}, "structure": {"cell": {"a": 4.066, "c": 2.848}, "sites": [["Fe", "1a", 0, 0, 0], ["Co", "1c", 0.5, 0.5, 0], ["Al", "2e", 0, 0.5, 0.5]], "relaxed_in": "r²SCAN", "starting_structure": "a calculated one from the Open Quantum Materials Database"}, "ground_state": {"method": "r²SCAN", "program": "dft", "energy_above_hull_meV_per_atom": 44, "magnetic_order": "ferrimagnetic"}, "notes_on_the_results": {"notes": ["Its energy isn't settled. It changes the moments of atoms over 5.7 Å away by up to 0.4 μB, so the supercell has left the crystal's magnetic state. In a supercell of 64 atoms that repeats every 9.9 Å, the calculation gave 1.00 eV for the vacancy, against ferromagnetic fcc Co (space group Fm-3m, lower in r²SCAN than its usual form). The vacancy is set against the supercell relaxed without it, which lies 0.07 eV under the undistorted crystal. The cell's net moment changed by +1.11 μB. A lone vacancy's energy in this crystal may be very different, so nothing here counts as a value. A learned potential (PET-OMat) gave DFT its first guess.", "The remaining notes are on the crystal's structure and ground state.", "Another structure of this formula, one built by analogy with a form of CoNiAl₂, in space group P4/mmm too but with its atoms arranged differently, lies 29 meV per atom below the crystal."]}, "run_times": {"this_property": ["The learned potential PET-OMat, relaxations of a supercell with a vacancy (63 atoms, 1 defect position): 26 s on 16 vCPUs (AMD EPYC).", "r²SCAN relaxation in a fixed cell, 2 runs (3×3×3 k-mesh, spin-polarised, 6 steps): 55 s (63 atoms) and 62 s (64 atoms) on 16 vCPUs (Intel Xeon).", "r²SCAN single point, 2 runs (4 atoms, spin-polarised): 5 s (432 k-points) and 12 s (3,072 k-points) on 4 vCPUs (Intel Xeon 6975P-C).", "r²SCAN single point (63 atoms, 3×3×3 k-mesh, spin-polarised): 2.3 min on 4 vCPUs (Intel Xeon 6975P-C).", "r²SCAN single point, 2 runs (192 k-points, spin-polarised): 2.1 min (64 atoms) and 2.9 min (63 atoms) on 16 vCPUs (Intel Xeon).", "Together these used 2.1 vCPU-hours.", "Its runs, timed or not, include those on the perfect crystal, but not any shared ones behind its element's energy."]}}